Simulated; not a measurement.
{"formula": "YIrGa6", "space_group": "P4/mmm", "property": "relaxed structure and formation energy", "method": {"name": "r²SCAN", "program": "dft", "known_error": "On alloys and other crystals with few anions or none in our tests, it missed measured formation enthalpies by 0.05 eV per atom and volumes by 1.5% on average. Its competing phases and elements may have used any of our builds. Put on one zero, their energies agreed within 0.13 meV per atom in nine of ten, but about one magnetic run in fifty ended in another state."}, "notes": ["A learned potential took the relaxation's first steps, and DFT finished it. No distortion of lower symmetry was looked for, except any that an order of spins or orbitals brings, so the crystal may be unstable against one.", "The values with spin–orbit coupling rest on a further run, with no atom moved. All the others leave it out.", "The hull is built from a list of measured and predicted phases of these elements, in the same method. Most of those were relaxed by a learned potential and then loosely by DFT, which in a few left the potential's cell as it was.", "In our tests the cohesive energies of 22 transition metals missed by 0.4 eV per atom on average, and a compound carries its elements' errors in proportion.", "The states at the Fermi level are averaged over about 0.1 eV.", "A label such as Ga1 counts that element's sites, in the structure's order.", "The formation energy is relative to hcp Y (ferromagnetic in r²SCAN, unlike the real metal; the moments lower that metal by about 40 meV per Y atom), fcc Ir and α-Ga.", "Our list of phases has no other structure of this formula, so none was compared."], "values": {"formation_energy_eV_per_atom": -0.477, "energy_above_hull_meV_per_atom": 60, "cohesive_energy_eV_per_atom": 4.01, "band_gap_eV": 0.0, "states_at_fermi_level_per_eV_per_atom": 0.3, "unenhanced_sommerfeld_coefficient_mJ_per_K2_per_mol_of_atoms": 0.7, "density_g_per_cm3": 7.98, "volume_Å3_per_atom": 18.19, "magnetic_order": "none", "formation_energy_with_spin_orbit_eV_per_atom": -0.472, "band_gap_with_spin_orbit_eV": 0.0, "states_at_fermi_level_with_spin_orbit_per_eV_per_atom": 0.3, "dimensions_of_bonding": 3, "is_polar": false, "nearest_neighbours_Å": {"Ga–Ga": 2.39, "Ir–Ga": 2.53, "Y–Ga": 3.19}, "neighbours": {"Y": "16 Ga (8 at 3.19 and 8 at 3.44 Å)", "Ir": "8 Ga at 2.53 Å [cube]", "Ga1": "5 Ga (1 at 2.39 and 4 at 2.60 Å) and 4 Y at 3.19 Å", "Ga2": "2 Ir at 2.53 Å, 7 Ga (2 at 2.60, 1 at 2.84 and 4 at 2.96 Å) and 2 Y at 3.44 Å"}, "lowest_mixture_of_other_formulas": [{"formula": "Y4Ir3Ga16", "space_group": "P4/mmm", "share_of_atoms": 0.719, "formation_energy_eV_per_atom": -0.671, "structure_is_by_analogy": true}, {"formula": "Ir3Ga16", "space_group": "Ccce", "share_of_atoms": 0.198, "formation_energy_eV_per_atom": -0.278, "structure_is_by_analogy": true}, {"formula": "Ga", "share_of_atoms": 0.083}], "energy_above_that_mixture_meV_per_atom": 60}, "structure": {"cell": {"a": 4.186, "c": 8.303}, "sites": [["Y", "1a", 0, 0, 0], ["Ir", "1b", 0, 0, 0.5], ["Ga", "2h", 0.5, 0.5, 0.1437], ["Ga", "4i", 0, 0.5, 0.3292]], "relaxed_in": "r²SCAN", "before_relaxation": {"source": "a calculated one from the Alexandria database", "space_group": "P4/mmm", "cell": {"a": 4.187, "c": 8.553}, "sites": [["Y", "1a", 0, 0, 0], ["Ir", "1b", 0, 0, 0.5], ["Ga", "2h", 0.5, 0.5, 0.1409], ["Ga", "4i", 0, 0.5, 0.3273]]}}, "notes_on_the_results": {"notes": ["No moments survive from a start with parallel spins."]}, "run_times": {"relaxation_and_ground_state": ["The learned potential PET-MAD, first guess at the structure, which DFT may not use (8 atoms): 14 s on 4 vCPUs (AMD EPYC).", "r²SCAN single point, 4 runs (8 atoms): from 6 s (216 k-points, light settings) to 14 s (576 k-points) on 4 vCPUs, summing to 36 s.", "r²SCAN relaxation (8 atoms, 294 k-points, 5 steps): 11 s on 4 vCPUs (AMD EPYC).", "r²SCAN single point with band energies (8 atoms, 294 k-points, bands at 160 k-points): 15 s on 4 vCPUs (AMD EPYC).", "r²SCAN single point with density of states (8 atoms, 128 k-points, 1,024-point k-mesh for the density of states): 15 s on 4 vCPUs (Intel Xeon).", "r²SCAN+SOC single point with density of states (8 atoms, 128 k-points, 1,024-point k-mesh for the density of states): 19 s on 16 vCPUs (AMD EPYC).", "Together these used 11 vCPU-minutes."]}}